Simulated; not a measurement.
{"material": "amorphous Al₂Zr₂O₇ on monolayer WSe₂", "family": "amorphous insulators on monolayer channels", "design": {"channel": "WSe2", "host": "Al", "guest": "Zr", "share": 0.5, "nitrogen": 0}, "what": "one periodic stack of amorphous Al₂Zr₂O₇ and monolayer WSe₂, with two interfaces", "formula": "Al24W12Zr24H8O88Se24", "method": "A stack is periodic, with one perfect trigonal prismatic sheet of 12 formula units between the two faces of a film of the insulator. The film was melted and quenched alone by the learned potential PET-MAD, with every mass set to 25 u, and four hydrogens on each face, which extra anions balance (two H₂O in an oxide). Restraints kept it within 21 Å, the anions apart, and each hydrogen on an anion near its face. That potential, with D3's dispersion, laid the sheet on the film and set the stack's height. Then r²SCAN+rVV10 relaxed its atoms for up to about eight steps at Γ, and r²SCAN at one other k-point lined up the sheet and the film's middle by the potentials at their atoms. The insulator's edges are medians over 6 cells of the glass alone, which PET-MAD quenched and r²SCAN relaxed. They are from PBE0 with 1/ε∞ of exact exchange, in one snapshot of PET-MAD's zero-point and 300 K vibrations. The sheet is cut from the 2H crystal, as r²SCAN+rVV10 relaxes that. Its edges are the free sheet's in HSE06, each moved as spin–orbit coupling moves r²SCAN's. The code is our DFT code, but for the crystal, the spin–orbit shifts and the glass's ε∞, which are VASP's.", "check_against_measurements": {"summary": "This method failed its check, against 20 barriers for holes by photoemission on MoS₂ and WS₂ of one or more layers. A change of insulator was 1.31 eV off (root mean square), where 0.5 was allowed and predicting no change gives 1.28. The values were 1.0 eV off, and the worst, one each of TiO₂ and ZnO, 2.5 eV. Three changes of channel on silica were 0.95 eV off, against 0.57. Six conduction edges by internal photoemission were from 0.4 eV too low to 1.4 eV too high. These figures are from before hydrogen was tethered to the anions in the melt. The channel's gap, which the barrier for electrons subtracts, is unchecked, as are the density, the permittivity and the bonds.", "properties": {}}, "caveats": ["The barriers rest on the dipoles of the film's faces, which the potential and the assumed amount of hydrogen set, and the standard errors leave that out. The potential feels no long-range field, and nothing keeps a film unpolarised. So a stack's barriers are for the film's middle, between faces whose own can differ by 2 eV. An insulator that is grown on a sheet may meet it quite differently, and its screening of the sheet's gap isn't included.", "A stack has a gap if r²SCAN gives it over 0.3 eV at its one k-point. The others are averaged in, and the mean is unsound if they are the majority.", "By our own rule, a cell is partly crystallised if its cations' strongest Bragg peak is over half a perfect crystal's. Glassy ones have 0.15 to 0.4 of it, and some lie between.", "The hybrid's gaps of these glasses can miss those of real films by about 2 eV either way. Silica's is 9.9 eV against a measured 8.9 (Afanas'ev and Stesmans, 2000).", "The quick quench leaves defects in some films, such as molecules of water, or silicon with under four anions."], "this_stack": {"electron_barrier_ev": 1.188, "hole_barrier_ev": 3.378, "r2scan_gap_at_one_k_point_ev": 2.24}, "mean_of_all_stacks": {"electron_barrier_ev": 1.216, "hole_barrier_ev": 3.355, "percent_with_a_gap": 100.0}, "partly_crystallised": false, "strongest_bragg_peak_of_the_cations": 0.266, "closest_pair_across_without_hydrogen": {"atoms": "Se–O", "angstrom": 2.86}, "hydrogens_on_no_anion": 0, "oxygens_with_two_or_more_hydrogens": 1, "quench_ps": 14.7, "structure_from_learned_potential": {"lattice_angstrom": [[11.424, 0.0, 0.0], [-5.712, 9.894, 0.0], [0.0, 0.0, 26.821]], "sites_fractional": [["W", 0.1726, 0.6896, 0.0623], ["Se", 0.8395, 0.3554, 0.0015], ["Se", 0.8387, 0.3545, 0.1247], ["W", 0.3387, 0.0207, 0.0624], ["Se", 0.0058, 0.6885, 0.0004], ["Se", 0.0061, 0.6888, 0.1247], ["W", 0.1719, 0.1876, 0.062], ["Se", 0.8403, 0.8554, 0.0003], ["Se", 0.8387, 0.8545, 0.1246], ["W", 0.3402, 0.5224, 0.0612], ["Se", 0.0053, 0.188, 0.0001], ["Se", 0.0062, 0.1877, 0.1245], ["W", 0.5056, 0.8557, 0.0615], ["Se", 0.1715, 0.5212, 0.0002], ["Se", 0.173, 0.5213, 0.1229], ["W", 0.5062, 0.355, 0.062], ["Se", 0.1724, 0.0207, 0.0003], ["Se", 0.173, 0.0227, 0.1246], ["W", 0.6732, 0.6888, 0.062], ["Se", 0.3393, 0.3544, 0.9997], ["Se", 0.3393, 0.3557, 0.1229], ["W", 0.8394, 0.0215, 0.0624], ["Se", 0.5069, 0.6892, 0.9994], ["Se", 0.5056, 0.689, 0.1228], ["W", 0.6721, 0.1874, 0.0627], ["Se", 0.3385, 0.8549, 0.9997], ["Se", 0.3397, 0.855, 0.1245], ["W", 0.8399, 0.5225, 0.0627], ["Se", 0.5062, 0.1875, 0.0004], ["Se", 0.5051, 0.1885, 0.1243], ["W", 0.0063, 0.8551, 0.0627], ["Se", 0.6735, 0.5217, 0.0002], ["Se", 0.672, 0.5216, 0.1238], ["W", 0.0051, 0.3536, 0.0625], ["Se", 0.6737, 0.0227, 0.0], ["Se", 0.6718, 0.0203, 0.1243], ["O", 0.2091, 0.6309, 0.7567], ["O", 0.09, 0.9404, 0.634], ["O", 0.5031, 0.0843, 0.6458], ["O", 0.2624, 0.0823, 0.7024], ["O", 0.005, 0.8214, 0.425], ["O", 0.9677, 0.8833, 0.7193], ["O", 0.3334, 0.6596, 0.8529], ["O", 0.0752, 0.3863, 0.5237], ["Al", 0.0091, 0.878, 0.784], ["O", 0.8913, 0.243, 0.8029], ["Al", 0.3822, 0.316, 0.7125], ["Zr", 0.3388, 0.3678, 0.4419], ["Zr", 0.6528, 0.5689, 0.4721], ["Zr", 0.9671, 0.4048, 0.3605], ["O", 0.1063, 0.4059, 0.6695], ["O", 0.7928, 0.27, 0.8921], ["O", 0.507, 0.533, 0.2077], ["Zr", 0.8004, 0.5677, 0.7656], ["O", 0.2892, 0.2793, 0.2354], ["Zr", 0.3741, 0.6434, 0.5912], ["O", 0.3616, 0.176, 0.565], ["O", 0.1422, 0.1843, 0.6239], ["Zr", 0.0951, 0.3302, 0.5964], ["O", 0.6834, 0.0568, 0.7038], ["O", 0.0028, 0.3758, 0.4336], ["Al", 0.3767, 0.4491, 0.2508], ["Zr", 0.3594, 0.0565, 0.7656], ["Zr", 0.0785, 0.0818, 0.6881], ["Al", 0.3209, 0.1418, 0.355], ["O", 0.1274, 0.728, 0.6677], ["O", 0.1929, 0.5632, 0.3375], ["Zr", 0.092, 0.5408, 0.4789], ["Al", 0.8014, 0.267, 0.5358], ["O", 0.444, 0.5324, 0.3071], ["O", 0.9279, 0.0926, 0.7346], ["Al", 0.0666, 0.1758, 0.3561], ["O", 0.0141, 0.5955, 0.4033], ["O", 0.3587, 0.729, 0.5263], ["O", 0.5801, 0.914, 0.4845], ["O", 0.9612, 0.9956, 0.3607], ["O", 0.1101, 0.7258, 0.4965], ["Al", 0.1664, 0.5779, 0.2752], ["Al", 0.1705, 0.7536, 0.733], ["O", 0.9715, 0.6433, 0.7345], ["O", 0.1658, 0.5586, 0.5926], ["O", 0.5397, 0.0867, 0.7867], ["O", 0.4418, 0.2596, 0.7608], ["O", 0.2906, 0.9083, 0.5832], ["O", 0.8932, 0.0218, 0.6466], ["O", 0.73, 0.6185, 0.7021], ["Zr", 0.0291, 0.2271, 0.4762], ["Al", 0.6459, 0.3888, 0.3727], ["O", 0.7614, 0.7404, 0.414], ["O", 0.1643, 0.8747, 0.7772], ["Al", 0.3066, 0.7046, 0.3718], ["O", 0.4868, 0.4004, 0.4995], ["O", 0.0029, 0.7881, 0.3205], ["O", 0.6545, 0.3985, 0.5881], ["O", 0.7148, 0.3181, 0.7042], ["O", 0.427, 0.2936, 0.65], ["O", 0.8757, 0.4459, 0.5229], ["O", 0.004, 0.1547, 0.5489], ["O", 0.7785, 0.8996, 0.5469], ["Zr", 0.94, 0.7408, 0.6648], ["O", 0.5608, 0.6171, 0.613], ["Al", 0.1877, 0.5628, 0.8195], ["O", 0.823, 0.1662, 0.4926], ["O", 0.217, 0.2026, 0.3292], ["O", 0.8671, 0.73, 0.8063], ["O", 0.067, 0.0493, 0.8086], ["O", 0.2241, 0.2133, 0.4901], ["Al", 0.0566, 0.5933, 0.6257], ["O", 0.203, 0.2696, 0.7263], ["O", 0.8311, 0.7773, 0.6145], ["Zr", 0.5962, 0.6591, 0.3469], ["O", 0.9904, 0.4875, 0.28], ["O", 0.2528, 0.5181, 0.2376], ["O", 0.4743, 0.7414, 0.3819], ["O", 0.7619, 0.626, 0.5363], ["O", 0.3516, 0.8941, 0.7188], ["O", 0.3682, 0.6742, 0.6683], ["O", 0.5076, 0.8637, 0.6014], ["Al", 0.8339, 0.5364, 0.5682], ["O", 0.2686, 0.7035, 0.436], ["Zr", 0.7153, 0.2083, 0.7602], ["Zr", 0.1998, 0.8559, 0.4327], ["O", 0.6247, 0.1481, 0.5515], ["O", 0.7745, 0.3935, 0.801], ["Al", 0.1983, 0.1319, 0.268], ["O", 0.6376, 0.8143, 0.6942], ["Al", 0.1324, 0.8222, 0.5503], ["Al", 0.5934, 0.6407, 0.6807], ["Zr", 0.2525, 0.4992, 0.7166], ["Al", 0.7563, 0.9891, 0.4968], ["O", 0.9803, 0.2532, 0.335], ["Zr", 0.0513, 0.2125, 0.7868], ["Zr", 0.9695, 0.9855, 0.5834], ["O", 0.7502, 0.7953, 0.3065], ["O", 0.2063, 0.7524, 0.2612], ["O", 0.2857, 0.4976, 0.4658], ["Zr", 0.3213, 0.0687, 0.6313], ["Zr", 0.4619, 0.3806, 0.5808], ["O", 0.2986, 0.0922, 0.8411], ["Al", 0.9102, 0.904, 0.4173], ["O", 0.471, 0.2817, 0.3768], ["Zr", 0.4503, 0.7003, 0.4629], ["O", 0.0335, 0.0047, 0.2592], ["O", 0.1443, 0.2575, 0.4119], ["Zr", 0.496, 0.8948, 0.6756], ["O", 0.7791, 0.3636, 0.3541], ["O", 0.7302, 0.4835, 0.429], ["O", 0.0372, 0.5143, 0.8482], ["O", 0.0041, 0.6914, 0.5849], ["O", 0.8583, 0.2717, 0.5997], ["O", 0.5081, 0.553, 0.4208], ["Al", 0.8853, 0.3714, 0.843], ["Al", 0.181, 0.8604, 0.3088], ["O", 0.3333, 0.9886, 0.4899], ["Al", 0.9264, 0.8947, 0.3041], ["Al", 0.6974, 0.7254, 0.5682], ["Zr", 0.882, 0.6484, 0.3817], ["Al", 0.2611, 0.0913, 0.5118], ["O", 0.8942, 0.0114, 0.458], ["Zr", 0.4705, 0.957, 0.5398], ["O", 0.2785, 0.0367, 0.2968], ["Zr", 0.6988, 0.2773, 0.6324], ["O", 0.3113, 0.4365, 0.584], ["O", 0.1019, 0.9559, 0.5332], ["O", 0.1859, 0.4163, 0.7922], ["Al", 0.7842, 0.9798, 0.6969], ["O", 0.8758, 0.5011, 0.633], ["O", 0.6953, 0.5457, 0.3421], ["O", 0.4408, 0.4996, 0.7095], ["O", 0.2463, 0.035, 0.4047], ["O", 0.5683, 0.6737, 0.5153], ["O", 0.2623, 0.83, 0.3585], ["H", 0.227, 0.5038, 0.2025], ["H", 0.2494, 0.7941, 0.23], ["H", 0.9166, 0.4621, 0.2575], ["H", 0.5818, 0.6151, 0.2201], ["H", 0.205, 0.0792, 0.8343], ["H", 0.7467, 0.2994, 0.9141], ["H", 0.3269, 0.6892, 0.8857], ["H", 0.3589, 0.1879, 0.8457]]}, "structure_after_r2scan": {"lattice_angstrom": [[11.424, 0.0, 0.0], [-5.712, 9.894, 0.0], [0.0, 0.0, 26.821]], "sites_fractional": [["W", 0.1795, 0.7396, 0.0559], ["Se", 0.8468, 0.4075, 0.9941], ["Se", 0.8465, 0.4058, 0.1183], ["W", 0.3462, 0.0726, 0.0558], ["Se", 0.0132, 0.7391, 0.9935], ["Se", 0.0133, 0.74, 0.1185], ["W", 0.1786, 0.2384, 0.055], ["Se", 0.8464, 0.9056, 0.9935], ["Se", 0.8463, 0.9058, 0.118], ["W", 0.347, 0.5723, 0.0555], ["Se", 0.0117, 0.2389, 0.9929], ["Se", 0.0132, 0.2385, 0.1179], ["W", 0.5129, 0.9055, 0.0558], ["Se", 0.1794, 0.5726, 0.9936], ["Se", 0.1797, 0.5719, 0.1176], ["W", 0.513, 0.4059, 0.0557], ["Se", 0.1795, 0.0716, 0.9931], ["Se", 0.1797, 0.0733, 0.118], ["W", 0.6795, 0.7389, 0.0558], ["Se", 0.3465, 0.4058, 0.993], ["Se", 0.3444, 0.4037, 0.117], ["W", 0.8462, 0.0724, 0.0556], ["Se", 0.5133, 0.7394, 0.9933], ["Se", 0.5129, 0.739, 0.1179], ["W", 0.6799, 0.2392, 0.0559], ["Se", 0.3461, 0.9056, 0.9936], ["Se", 0.3464, 0.9061, 0.1182], ["W", 0.847, 0.5734, 0.0562], ["Se", 0.5133, 0.2391, 0.9935], ["Se", 0.5128, 0.2395, 0.1181], ["W", 0.0132, 0.9058, 0.0558], ["Se", 0.6803, 0.5726, 0.9935], ["Se", 0.6796, 0.5722, 0.118], ["W", 0.0124, 0.4049, 0.0557], ["Se", 0.6791, 0.0721, 0.9936], ["Se", 0.6797, 0.0723, 0.1181], ["O", 0.212, 0.6182, 0.7574], ["O", 0.0877, 0.9188, 0.6362], ["O", 0.4984, 0.0696, 0.6462], ["O", 0.2603, 0.0712, 0.7035], ["O", 0.9975, 0.8078, 0.4272], ["O", 0.9643, 0.8635, 0.7195], ["O", 0.3372, 0.6474, 0.8508], ["O", 0.0793, 0.3594, 0.5299], ["Al", 0.0076, 0.861, 0.7837], ["O", 0.8904, 0.2287, 0.8035], ["Al", 0.3748, 0.2999, 0.7125], ["Zr", 0.3432, 0.3571, 0.4454], ["Zr", 0.6573, 0.5663, 0.4737], ["Zr", 0.9638, 0.3992, 0.3689], ["O", 0.0967, 0.4172, 0.6672], ["O", 0.7923, 0.2614, 0.8944], ["O", 0.4951, 0.5453, 0.2034], ["Zr", 0.7997, 0.5528, 0.7669], ["O", 0.2977, 0.2789, 0.2375], ["Zr", 0.3711, 0.6276, 0.5905], ["O", 0.3657, 0.1645, 0.5651], ["O", 0.1438, 0.158, 0.6238], ["Zr", 0.0855, 0.2947, 0.5985], ["O", 0.6798, 0.0414, 0.7028], ["O", 0.0226, 0.3905, 0.442], ["Al", 0.3753, 0.4504, 0.2486], ["Zr", 0.3561, 0.0443, 0.767], ["Zr", 0.0726, 0.0581, 0.6899], ["Al", 0.3185, 0.1327, 0.3593], ["O", 0.1252, 0.7015, 0.6679], ["O", 0.1956, 0.5522, 0.3391], ["Zr", 0.1267, 0.54, 0.4952], ["Al", 0.803, 0.2552, 0.5379], ["O", 0.447, 0.5332, 0.305], ["O", 0.9218, 0.0756, 0.7353], ["Al", 0.0702, 0.1729, 0.3589], ["O", 0.0139, 0.6, 0.3917], ["O", 0.3491, 0.7112, 0.5254], ["O", 0.5808, 0.9015, 0.4877], ["O", 0.9649, 0.9924, 0.3637], ["O", 0.112, 0.7128, 0.4994], ["Al", 0.1561, 0.5627, 0.2782], ["Al", 0.1707, 0.7391, 0.7328], ["O", 0.9711, 0.6271, 0.7352], ["O", 0.1616, 0.5566, 0.5852], ["O", 0.5378, 0.0753, 0.7863], ["O", 0.4306, 0.2451, 0.7628], ["O", 0.2892, 0.8955, 0.5845], ["O", 0.8959, 0.0129, 0.6468], ["O", 0.7263, 0.5984, 0.7036], ["Zr", 0.0295, 0.2148, 0.4777], ["Al", 0.6432, 0.3764, 0.379], ["O", 0.7539, 0.7352, 0.417], ["O", 0.1631, 0.8591, 0.7769], ["Al", 0.306, 0.694, 0.3728], ["O", 0.489, 0.3919, 0.5018], ["O", 0.0078, 0.7905, 0.3208], ["O", 0.6542, 0.3851, 0.5921], ["O", 0.7115, 0.3011, 0.705], ["O", 0.4235, 0.2793, 0.6508], ["O", 0.879, 0.432, 0.5283], ["O", 0.9953, 0.1278, 0.5504], ["O", 0.7767, 0.8811, 0.5477], ["Zr", 0.9386, 0.7147, 0.6635], ["O", 0.5545, 0.598, 0.6149], ["Al", 0.1884, 0.5482, 0.8201], ["O", 0.8236, 0.1563, 0.4938], ["O", 0.2213, 0.1998, 0.3323], ["O", 0.8676, 0.7145, 0.8077], ["O", 0.07, 0.0364, 0.8048], ["O", 0.2238, 0.2002, 0.4926], ["Al", 0.0595, 0.5437, 0.6374], ["O", 0.194, 0.2601, 0.7217], ["O", 0.8208, 0.7631, 0.6193], ["Zr", 0.5936, 0.6492, 0.3484], ["O", 0.9811, 0.4747, 0.2864], ["O", 0.2398, 0.5049, 0.2379], ["O", 0.4748, 0.7325, 0.3835], ["O", 0.7532, 0.6077, 0.5399], ["O", 0.3485, 0.8809, 0.7185], ["O", 0.3613, 0.6579, 0.6672], ["O", 0.5024, 0.8467, 0.6007], ["Al", 0.8365, 0.5243, 0.5708], ["O", 0.2676, 0.6894, 0.4371], ["Zr", 0.7152, 0.1921, 0.7604], ["Zr", 0.1915, 0.8372, 0.4337], ["O", 0.6255, 0.1355, 0.5536], ["O", 0.7728, 0.377, 0.8014], ["Al", 0.2051, 0.1326, 0.2704], ["O", 0.6339, 0.7989, 0.6941], ["Al", 0.1279, 0.8041, 0.5543], ["Al", 0.5934, 0.6256, 0.6819], ["Zr", 0.252, 0.4877, 0.7166], ["Al", 0.758, 0.9788, 0.4999], ["O", 0.9805, 0.2494, 0.3419], ["Zr", 0.0481, 0.1982, 0.7867], ["Zr", 0.9659, 0.9587, 0.5843], ["O", 0.7575, 0.7855, 0.3119], ["O", 0.2003, 0.74, 0.2644], ["O", 0.2919, 0.4891, 0.4735], ["Zr", 0.3164, 0.0568, 0.6313], ["Zr", 0.4622, 0.3697, 0.5819], ["O", 0.2956, 0.07, 0.8442], ["Al", 0.9074, 0.8954, 0.419], ["O", 0.4643, 0.2743, 0.3856], ["Zr", 0.4525, 0.691, 0.4632], ["O", 0.0375, 0.0108, 0.2624], ["O", 0.1487, 0.2528, 0.4151], ["Zr", 0.4915, 0.8813, 0.6748], ["O", 0.7699, 0.3398, 0.3625], ["O", 0.7338, 0.4813, 0.4322], ["O", 0.0376, 0.4968, 0.8486], ["O", 0.987, 0.6865, 0.5864], ["O", 0.8592, 0.253, 0.602], ["O", 0.5057, 0.5445, 0.4232], ["Al", 0.8833, 0.3572, 0.8442], ["Al", 0.1849, 0.8551, 0.3108], ["O", 0.3351, 0.9753, 0.4903], ["Al", 0.9319, 0.8962, 0.306], ["Al", 0.6914, 0.7092, 0.5712], ["Zr", 0.8795, 0.6476, 0.3777], ["Al", 0.2622, 0.0774, 0.5125], ["O", 0.8949, 0.0027, 0.4603], ["Zr", 0.4681, 0.9474, 0.5402], ["O", 0.281, 0.0326, 0.3001], ["Zr", 0.6964, 0.26, 0.6334], ["O", 0.304, 0.4178, 0.5896], ["O", 0.1046, 0.9424, 0.5347], ["O", 0.1843, 0.4018, 0.791], ["Al", 0.7807, 0.9646, 0.6959], ["O", 0.8808, 0.4868, 0.6353], ["O", 0.6863, 0.5285, 0.3452], ["O", 0.4367, 0.486, 0.7103], ["O", 0.2398, 0.019, 0.4072], ["O", 0.5598, 0.6591, 0.5198], ["O", 0.2648, 0.8221, 0.3605], ["H", 0.2254, 0.5058, 0.2023], ["H", 0.2282, 0.7736, 0.2309], ["H", 0.9068, 0.4228, 0.2644], ["H", 0.5726, 0.6257, 0.2157], ["H", 0.205, 0.0614, 0.8375], ["H", 0.7072, 0.2527, 0.9033], ["H", 0.3423, 0.6635, 0.8859], ["H", 0.3546, 0.1613, 0.8557]]}, "definitions": "The barrier for holes is the channel's valence edge less the insulator's, and that for electrons is the insulator's conduction edge less the channel's. By our own rule, the glass's valence edge passes over one filled level for every 20 anions, which in oxides usually puts it 0.2 to 0.7 eV under the highest, and with nitrogen can put it further. Its conduction edge passes over up to as many empty levels that are spread over fewer than ten atoms.", "run_times": ["r²SCAN and HSE06 on the channel in our DFT code, 2 runs (3 to 12 atoms): 24 to 45 s each on 16 vCPUs (AMD EPYC, Intel Xeon).", "melt, quench and vibrations of the glass with PET-MAD, 6 runs (110 atoms): 1,083 to 4,447 s each on 4 vCPUs (AMD EPYC, Intel Xeon).", "r²SCAN relaxation of the glass in our DFT code, 6 runs (110 atoms): 102 to 348 s each on 16 vCPUs (AMD EPYC, Intel Xeon).", "levels of the glass in our DFT code, once with HSE06 and twice with dielectric-dependent PBE0, 6 runs (110 atoms): 188 to 1,112 s each on 16 vCPUs (AMD EPYC, Intel Xeon).", "melt and quench of the film with PET-MAD, 16 runs (144 atoms): 2,240 to 4,421 s each on 4 vCPUs (AMD EPYC).", "relaxation of the sheet on the film with PET-MAD and D3, 16 runs (180 atoms): 433 to 781 s each on 4 vCPUs (AMD EPYC).", "r²SCAN+rVV10 relaxation of the stack in our DFT code, 16 runs (180 atoms): 71 to 317 s each on 16 vCPUs (AMD EPYC, Intel Xeon)."]}